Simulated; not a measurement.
{"title": "First ligand exchange, on AlN(10-10), with one NH₂ on each top Al and one H on each top N: ZrCp(NMe₂)₃ binds at N–H and loses NMe₂ as HNMe₂", "sort": "first ligand exchange", "process": "Steps of this sort occur in a precursor's half-cycle of atomic layer deposition. These molecules and this surface are one of many combinations that were calculated for comparison, and need not be a working process.", "equation": "N–H* + ZrCp(NMe₂)₃ → N–Zr(C₅H₅)(NMe₂)₂* + HNMe₂", "notation": "A star marks what is bound to the surface. Cp is cyclopentadienyl and NMe₂ is dimethylamido.", "surface": "AlN(10-10), with one NH₂ on each top Al and one H on each top N", "molecules": ["ZrCp(NMe₂)₃, (cyclopentadienyl)tris(dimethylamido)zirconium", "HNMe₂, dimethylamine"], "series": [{"series": "on several surfaces: ZrCp(NMe₂)₃ binds at X–H and loses NMe₂ as HNMe₂", "what_changes": "the surface", "here": "AlN(10-10), with one NH₂ on each top Al and one H on each top N"}, {"series": "on AlN(10-10), with one NH₂ on each top Al and one H on each top N: a precursor of Zr binds at N–H and loses NMe₂ as HNMe₂", "what_changes": "the rest of the precursor", "here": "ZrCp(NMe₂)₃"}], "method": {"slab": "The slab was cut from the bulk crystal, with 4 bilayers and the same ending on its back. That and the lowest 2 bilayers are held. The best arrangements from annealing with the learned potential PET-MAD-S were at most 0.01 eV lower in DFT. The cell has r²SCAN+rVV10's own lattice constants. For this record DFT relaxed all but the 72 held atoms of the slab's 144 (Al₄₈N₆₀H₃₆), in a periodic cell of 10.56 by 9.95 Å at 118° (0.93 nm²) that is 35 Å high.", "dft": "Plane-wave PAW DFT in our DFT code, with a cutoff of 510 eV (around which the plane waves fade out), the Γ point alone, Gaussian smearing of 0.01 eV and a dipole correction. Each gas is one molecule in a box, at the same cutoff. Structures were converged on r²SCAN+rVV10's own forces, to 0.03 eV/Å unless a doubt says otherwise, by our optimiser, in which a learned potential only chooses the next point. Each energy is then a single point with a search for lower electronic states, magnetic ones included. The values in HSE06-D3(BJ), rev-vdW-DF2, RPBE and ωB97M-V are such single points on r²SCAN+rVV10's structures, and not those methods' own minima or saddles. RPBE has no dispersion term, so can put a state that dispersion binds, as it does a large adsorbed molecule, far too high.", "search": "Paths were searched with the potential PET-MAD (PET-MAD-S 1.6, learned from r²SCAN without spin), with D3(BJ) added. From 28 choices of reacting atoms it relaxed 211 poses with the bonds half made, tried to climb from 32 of them to saddles, and drove the bonds from 20 other starts, and found 36 paths, repeats included. The choices were of these sorts: at an NH₂ bonded to one Al, with that group's own hydrogen; at an NH bonded to three Al, with that group's own hydrogen; at an NH₂ bonded to one Al, with the proton of a neighbour, an NH₂ bonded to one Al; at an NH bonded to three Al, with the proton of a neighbour, an NH₂ bonded to one Al; at an NH₂ bonded to one Al, with the proton of a neighbour, an NH bonded to three Al; at an NH bonded to three Al, with the proton of a neighbour, an NH bonded to three Al; at an NH bonded to three Al, with that group's own hydrogen, from a start that also touches an NH₂ bonded to one Al; at an NH₂ bonded to one Al, with that group's own hydrogen, from a start that also touches an NH bonded to three Al; and 2 more. A second learned potential made 188 further searches for saddles and relaxed 200 poses of the adsorbed gas. 10 of the lowest paths were then tried in DFT. The record gives one that runs downhill from the gas if there is one, and otherwise the lowest, preferring those without side reactions. Each saddle has a negative curvature in DFT, and was followed down on both sides. A lower path, or another reaction altogether, may exist. Any barrier between the gas and the path's start wasn't searched for in DFT.", "zero_point_terms": "They are harmonic, from the vibrations of 14 atoms at and around the reacting bonds, with all the others held. Each is for r²SCAN+rVV10's own states, and needn't suit a method whose value is between others. None is given for a value whose free molecule isn't wholly among those atoms.", "warnings": "The optimiser's points go through the program's interface for dynamics, which can warn of a trajectory's energy whenever the search jumps to an unrelated structure. A real change of electronic state at a given structure shows against its single point, and is then listed as a doubt."}, "known_errors": ["This sort of step missed our check against measurements. Against 4 measured apparent activation energies, of silanes with silica's OH and of water with Al–CH₃, with zero-point terms added, r²SCAN+rVV10 was off by 0.27 eV on average (31% of their mean size), and too low in 2. On the same structures the error was 0.26 eV (30%) in HSE06-D3(BJ), 0.28 eV (33%) in rev-vdW-DF2, 0.48 eV (56%) in RPBE. Of 5 differences over 0.3 eV between those cases, r²SCAN+rVV10 had the right sign in 3, and was off by 0.45 eV (55%) on average. One reference was measured in supercritical CO₂, and one is our slope through two measured rates. No barrier of a metal precursor, or on a nitride, was checked. As a rough test of energies, one molecule's ligand exchanges in r²SCAN+rVV10 released this share of a whole cycle's measured heat, which includes the film's condensation: 72% for Al₂O₃.", "In 97 random steps of this kind, searched with one potential, a second search with twice the tries found a path more than 0.1 eV lower, or one with no barrier, in 16, where barriers averaged 0.9 eV. Three slower ones hadn't ended, and neither search can find a mechanism that wasn't among its routes.", "On our structures, mostly of non-metals, VASP's single points repeated 133 of r²SCAN+rVV10's barriers to 0.008 eV on average (1% of their mean size), and 159 reaction energies to 0.012 eV (1%). A finer k-mesh moved such values by under 0.01 eV on average (under 1%), and by 0.17 eV at most.", "Energies are electronic ones, extrapolated to no smearing, with no zero-point, thermal or entropy terms and no spin–orbit coupling. They hold for this slab and coverage, and the slab's size wasn't varied for this case."], "doubts": ["Some of these results are doubtful; see the notes after them."], "reacting_bonds": {"site_and_mechanism": "at an NH₂ bonded to one Al, with that group's own hydrogen", "bonds_to_form": ["H105–N166", "Zr145–N103"], "bonds_to_break": ["N103–H105"], "bonds_free_to_break_or_stay": ["Zr145–N166"]}, "outcome": "One saddle was found on the path.", "values": [{"quantity": "barrier", "definition": "The energy of the saddle less that of the path's start.", "eV": {"r²SCAN+rVV10": 0.93, "HSE06-D3(BJ)": 0.96, "rev-vdW-DF2": 1.05, "RPBE": 2.03, "ωB97M-V": 0.99}, "agreement": "The slab's 4 methods with dispersion span 0.12 eV, or 13% of r²SCAN+rVV10's value.", "zero_point_term_to_add_eV": {"r²SCAN+rVV10": -0.09}}, {"quantity": "saddle's energy from the gas", "definition": "The energy of the saddle less that of the reactants apart. It's negative where the saddle lies below the gas's level.", "eV": {"r²SCAN+rVV10": -0.01, "HSE06-D3(BJ)": -0.02, "rev-vdW-DF2": 0.27, "RPBE": 2.59, "ωB97M-V": -0.04}, "agreement": "The slab's 4 methods with dispersion disagree on the sign, and span 0.31 eV."}, {"quantity": "reverse barrier", "definition": "The energy of the saddle less that of the path's end.", "eV": {"r²SCAN+rVV10": 0.22, "HSE06-D3(BJ)": 0.26, "rev-vdW-DF2": 0.21, "RPBE": 0.2, "ωB97M-V": 0.35}, "agreement": "The slab's 4 methods with dispersion span 0.14 eV, or 64% of r²SCAN+rVV10's value.", "zero_point_term_to_add_eV": {"r²SCAN+rVV10": -0.15}}, {"quantity": "largest rise", "definition": "Each method's own largest rise from one state to a later one, between the reactants and the products, among the states that it calculated. In r²SCAN+rVV10 it's from the path's start to the saddle.", "eV": {"r²SCAN+rVV10": 0.93, "HSE06-D3(BJ)": 0.96, "rev-vdW-DF2": 1.05, "RPBE": 2.59, "ωB97M-V": 0.99}, "agreement": "The slab's 4 methods with dispersion span 0.12 eV, or 13% of r²SCAN+rVV10's value.", "zero_point_term_to_add_eV": {"r²SCAN+rVV10": -0.09}}, {"quantity": "adsorption energy", "definition": "The energy of the path's start less that of the reactants apart. It's negative where the gas binds, before it reacts. Only places near the reacting sites were searched.", "eV": {"r²SCAN+rVV10": -0.94, "HSE06-D3(BJ)": -0.99, "rev-vdW-DF2": -0.79, "RPBE": 0.56, "ωB97M-V": -1.03}, "agreement": "The slab's 4 methods with dispersion agree on the sign, and span 0.24 eV, or 26% of r²SCAN+rVV10's value. RPBE, without dispersion, has the opposite sign to r²SCAN+rVV10."}, {"quantity": "reaction energy", "definition": "The energy of the products apart less that of the reactants apart. It's negative where the step releases energy. The surface after was relaxed from this path's end, and may not be in its lowest form.", "eV": {"r²SCAN+rVV10": -0.44, "HSE06-D3(BJ)": -0.62, "rev-vdW-DF2": -0.29, "RPBE": 0.8, "ωB97M-V": -0.55}, "agreement": "The slab's 4 methods with dispersion agree on the sign, and span 0.33 eV, or 75% of r²SCAN+rVV10's value. RPBE, without dispersion, has the opposite sign to r²SCAN+rVV10."}, {"quantity": "reaction energy to the lowest product found", "definition": "The same equation's energy, to the lowest product of a separate search over sites and conformers, which a learned potential proposed and DFT relaxed. No path to that product was calculated. This case's series take this value. Its route or site, before it relaxed: at an NH₂ bonded to one Al, with that group's own hydrogen, from a start that also touches an NH₂ bonded to one Al. In it N103 is bonded to H105, H104, Al87 and Zr145; N109 is bonded to H110, Al89 and Zr145. It's the lower of the two in r²SCAN+rVV10, but in RPBE the product of the plain reaction energy lies lower.", "eV": {"r²SCAN+rVV10": -0.57, "HSE06-D3(BJ)": -0.75, "rev-vdW-DF2": -0.38, "RPBE": 0.9, "ωB97M-V": -0.73}, "agreement": "The slab's 4 methods with dispersion agree on the sign, and span 0.37 eV, or 65% of r²SCAN+rVV10's value. RPBE, without dispersion, has the opposite sign to r²SCAN+rVV10."}, {"quantity": "reaction energy before anything leaves", "definition": "The energy of the path's end less that of the reactants apart.", "eV": {"r²SCAN+rVV10": -0.23, "HSE06-D3(BJ)": -0.28, "rev-vdW-DF2": 0.05, "RPBE": 2.39, "ωB97M-V": -0.38}, "agreement": "The slab's 4 methods with dispersion disagree on the sign, and span 0.43 eV, or 187% of r²SCAN+rVV10's value. RPBE, without dispersion, has the opposite sign to r²SCAN+rVV10."}, {"quantity": "desorption energy of what leaves", "definition": "The energy of the products apart less that of the path's end. It includes the surface's relaxation afterwards, and no barrier to it was searched for.", "eV": {"r²SCAN+rVV10": -0.21, "HSE06-D3(BJ)": -0.34, "rev-vdW-DF2": -0.34, "RPBE": -1.59, "ωB97M-V": -0.17}, "agreement": "The slab's 4 methods with dispersion agree on the sign, and span 0.17 eV, or 81% of r²SCAN+rVV10's value. RPBE, without dispersion, has the same sign as r²SCAN+rVV10.", "zero_point_term_to_add_eV": {"r²SCAN+rVV10": -0.07}}], "rate_constants": {"about": "log₁₀ of rates in s⁻¹ over one saddle at one site, by harmonic transition-state theory. Each takes its method's energies, and r²SCAN+rVV10's quantum vibrations of the atoms that the zero-point terms cover, with those under 50 cm⁻¹ raised to that. The spread is that of the methods with dispersion. It isn't the whole error, since tunnelling, other paths, anharmonic motion and the other atoms' entropy are left out. None is given where a barrier is too low for the theory, or from a molecule that the method binds by under 3kT. They haven't been checked against measurements, and aren't rates of growth or etching.", "tables": [{"of": "From the path's start over the saddle. The molecule can desorb instead, so this doesn't rank gases by how readily they react.", "rates": [{"celsius": 100, "log10_per_second": {"r²SCAN+rVV10": 1.0, "HSE06-D3(BJ)": 0.6, "rev-vdW-DF2": -0.6, "RPBE": null, "ωB97M-V": 0.2}, "spread_in_decades": 1.6}, {"celsius": 200, "log10_per_second": {"r²SCAN+rVV10": 3.4, "HSE06-D3(BJ)": 3.0, "rev-vdW-DF2": 2.1, "RPBE": null, "ωB97M-V": 2.8}, "spread_in_decades": 1.3}, {"celsius": 300, "log10_per_second": {"r²SCAN+rVV10": 4.9, "HSE06-D3(BJ)": 4.7, "rev-vdW-DF2": 3.9, "RPBE": null, "ωB97M-V": 4.5}, "spread_in_decades": 1.0}, {"celsius": 400, "log10_per_second": {"r²SCAN+rVV10": 6.0, "HSE06-D3(BJ)": 5.8, "rev-vdW-DF2": 5.1, "RPBE": null, "ωB97M-V": 5.6}, "spread_in_decades": 0.9}]}]}, "states": {"about": "All of these are r²SCAN+rVV10's, unless a key names another method. An atom's number is its place in the cell, and a bonded neighbour is any atom within about 1.3 times the sum of the covalent radii, which at a saddle can be a mere contact. Energies count from the surface before the step, with any arriving gas far away. An imaginary wavenumber is from DFT's curvature along a direction that the optimiser's model gave, so its size is a lower limit. Stiff vibrations are the harmonic ones above 1300 cm⁻¹, of the atoms around the reacting bonds alone. A slab's gap and edges are those of the whole thin slab at its k-points, surface states and underside included, so they aren't the material's own. Where a molecule has no bound empty level, its LUMO is a state of its box. The dipole is the whole cell's, and is positive where its positive end is on top.", "in_order": [{"state": "the surface before the step", "is": "a minimum", "lengths_Å": {"N103–H105": 1.01}, "stiff_vibrations_per_cm": [1581, 3471, 3581], "bonded_neighbours_Å": {"N103": "H105 1.01, H104 1.02, Al87 1.83", "H105": "N103 1.01"}, "bader_charges_e": {"N103": -1.55, "H105": 0.35}, "gap_eV": {"r²SCAN+rVV10": 4.15, "HSE06-D3(BJ)": 4.92}, "band_edges_from_the_vacuum_eV": {"r²SCAN+rVV10": {"highest_filled": -5.27, "lowest_empty": -1.12}, "HSE06-D3(BJ)": {"highest_filled": -5.93, "lowest_empty": -1.0}}, "dipole_e_Å": 0.0}, {"state": "the arriving gas", "is": "a molecule of ZrC₁₁H₂₃N₃", "lengths_Å": {"Zr145–N166": 2.07}, "bonded_neighbours_Å": {"Zr145": "N175 2.06, N157 2.06, N166 2.07, C149 2.54, C150 2.56, C148 2.57, C147 2.59, C146 2.59", "N166": "C165 1.44, C167 1.45, Zr145 2.07"}, "bader_charges_e": {"Zr145": 2.31, "N166": -1.25}, "homo_lumo_gap_eV": {"r²SCAN+rVV10": 3.54, "HSE06-D3(BJ)": 4.41}}, {"state": "the path's start", "is": "a minimum", "energy_eV": -0.94, "lengths_Å": {"H105–N166": 2.91, "Zr145–N103": 3.95, "N103–H105": 1.01, "Zr145–N166": 2.07}, "bonded_neighbours_Å": {"N103": "H105 1.01, H104 1.01, Al87 1.82", "H105": "N103 1.01", "Zr145": "N175 2.06, N166 2.07, N157 2.09, C147 2.52, C148 2.54, C146 2.56, C149 2.60, C150 2.61", "N166": "C165 1.44, C167 1.45, Zr145 2.07"}, "bader_charges_e": {"N103": -1.55, "H105": 0.35, "Zr145": 2.3, "N166": -1.23, "sum over the atoms from the gas": -0.01}, "gap_eV": {"r²SCAN+rVV10": 3.7, "HSE06-D3(BJ)": 4.39}, "dipole_e_Å": 0.06}, {"state": "the saddle", "is": "a saddle", "energy_eV": -0.01, "lengths_Å": {"H105–N166": 1.27, "Zr145–N103": 2.48, "N103–H105": 1.33, "Zr145–N166": 2.29}, "angles_deg": {"N103–H105–N166": 152, "Zr145–N166–H105": 74, "H105–N103–Zr145": 67, "N166–Zr145–N103": 64}, "imaginary_wavenumber_per_cm": 1141, "bonded_neighbours_Å": {"N103": "H104 1.03, H105 1.33, Al87 1.86, Zr145 2.48", "H105": "N166 1.27, N103 1.33, Zr145 2.30", "Zr145": "N157 2.09, N175 2.10, N166 2.29, N103 2.48, H105 2.30, C149 2.55, C148 2.56, C147 2.56, C146 2.58, C150 2.58", "N166": "H105 1.27, C165 1.45, C167 1.46, Zr145 2.29"}, "bader_charges_e": {"N103": -1.72, "H105": 0.46, "Zr145": 2.35, "N166": -1.21}, "gap_eV": {"r²SCAN+rVV10": 3.06, "HSE06-D3(BJ)": 3.97}, "dipole_e_Å": -0.06}, {"state": "the path's end", "is": "a minimum", "energy_eV": -0.23, "lengths_Å": {"H105–N166": 1.03, "Zr145–N103": 2.28, "N103–H105": 1.92, "Zr145–N166": 2.45}, "bonded_neighbours_Å": {"N103": "H104 1.03, Al87 1.86, Zr145 2.28", "H105": "N166 1.03", "Zr145": "N157 2.10, N175 2.14, N103 2.28, N166 2.45, C146 2.56, C147 2.56, C150 2.57, C149 2.57, C148 2.58", "N166": "H105 1.03, C167 1.47, C165 1.47, Zr145 2.45"}, "bader_charges_e": {"N103": -1.75, "H105": 0.41, "Zr145": 2.35, "N166": -1.14}, "gap_eV": {"r²SCAN+rVV10": 2.99, "HSE06-D3(BJ)": 3.9}, "dipole_e_Å": -0.04}, {"state": "the surface after the step", "is": "a minimum", "lengths_Å": {"Zr145–N103": 2.08}, "stiff_vibrations_per_cm": [3247], "bonded_neighbours_Å": {"N103": "H104 1.04, Al87 1.86, Zr145 2.08", "Zr145": "N175 2.06, N157 2.08, N103 2.08, C147 2.58, C150 2.58, C149 2.58, C146 2.58, C148 2.58"}, "bader_charges_e": {"N103": -1.72, "Zr145": 2.32}, "gap_eV": {"r²SCAN+rVV10": 3.62, "HSE06-D3(BJ)": 4.39}, "band_edges_from_the_vacuum_eV": {"r²SCAN+rVV10": {"highest_filled": -4.75, "lowest_empty": -1.12}, "HSE06-D3(BJ)": {"highest_filled": -5.3, "lowest_empty": -0.91}}, "dipole_e_Å": 0.03}, {"state": "the leaving gas", "is": "a molecule of C₂H₇N", "lengths_Å": {"H105–N166": 1.01}, "bonded_neighbours_Å": {"H105": "N166 1.01", "N166": "H105 1.01, C165 1.45, C167 1.45"}, "bader_charges_e": {"H105": 0.34, "N166": -1.03}, "homo_lumo_gap_eV": {"r²SCAN+rVV10": 5.14, "HSE06-D3(BJ)": 5.59}}]}, "structures": {"about": "Positions in Å of the reacting groups and the atoms that hold them, with the vacuum along +z. The slab is periodic in its plane, so two bonded atoms may be printed a cell apart. The minima and saddles are r²SCAN+rVV10's.", "the path's start": "Al87 0.61 8.77 17.53; N103 1.01 8.27 19.24; H104 1.97 8.39 19.54; H105 0.42 8.48 20.04; Zr145 1.53 9.09 23.07; C146 -0.38 10.77 23.28; C147 -0.53 9.83 24.32; C148 -0.88 8.59 23.73; C149 -0.95 8.77 22.33; C150 -0.64 10.12 22.05; H151 -0.11 11.81 23.40; H152 -0.40 10.01 25.37; H153 -1.04 7.66 24.26; H154 -1.19 8.01 21.60; H155 -0.63 10.58 21.07; C156 4.09 10.69 22.65; N157 2.69 10.63 22.26; C158 2.33 11.84 21.55; H159 4.75 10.67 21.76; H160 4.31 11.61 23.20; H161 4.36 9.84 23.28; H162 3.01 12.01 20.70; H163 2.41 12.73 22.19; H164 1.32 11.79 21.15; C165 1.12 6.07 21.93; N166 1.91 7.24 22.21; C167 3.26 7.06 21.73; H168 1.04 5.89 20.84; H169 1.57 5.17 22.38; H170 0.11 6.16 22.32; H171 3.76 6.22 22.23; H172 3.29 6.86 20.64; H173 3.87 7.96 21.90; C174 2.70 9.92 25.73; N175 2.51 8.79 24.86; C176 2.86 7.55 25.51; H177 3.76 10.02 26.04; H178 2.10 9.85 26.65; H179 2.43 10.86 25.23; H180 3.92 7.55 25.82; H181 2.26 7.37 26.41; H182 2.71 6.71 24.83", "the saddle": "Al87 0.60 8.78 17.64; N103 1.00 8.46 19.43; H104 2.01 8.62 19.41; H105 1.09 7.34 20.15; Zr145 0.83 8.84 21.87; C146 -1.13 10.51 21.82; C147 -0.91 10.19 23.18; C148 -1.25 8.83 23.36; C149 -1.66 8.31 22.11; C150 -1.59 9.36 21.16; H151 -0.95 11.47 21.36; H152 -0.55 10.86 23.94; H153 -1.18 8.27 24.28; H154 -1.97 7.29 21.93; H155 -1.82 9.28 20.11; C156 3.47 10.52 22.51; N157 2.22 10.40 21.78; C158 1.91 11.65 21.12; H159 4.30 10.76 21.83; H160 3.43 11.32 23.26; H161 3.71 9.58 23.01; H162 2.79 12.03 20.57; H163 1.62 12.45 21.83; H164 1.11 11.53 20.39; C165 0.72 5.40 21.28; N166 1.36 6.71 21.21; C167 2.82 6.62 21.19; H168 0.79 4.86 20.33; H169 1.17 4.76 22.05; H170 -0.35 5.51 21.51; H171 3.21 6.12 22.08; H172 3.18 6.08 20.31; H173 3.26 7.62 21.15; C174 1.70 9.15 24.76; N175 1.64 8.17 23.69; C176 1.72 6.85 24.28; H177 2.65 9.06 25.32; H178 0.89 9.01 25.49; H179 1.65 10.17 24.37; H180 2.67 6.71 24.82; H181 0.92 6.70 25.03; H182 1.62 6.07 23.54", "the path's end": "Al87 0.60 8.79 17.68; N103 0.95 8.52 19.48; H104 1.98 8.46 19.46; H105 1.15 6.80 20.32; Zr145 0.78 8.87 21.72; C146 -1.18 10.50 21.67; C147 -0.96 10.21 23.04; C148 -1.29 8.86 23.26; C149 -1.70 8.30 22.03; C150 -1.65 9.33 21.05; H151 -1.01 11.44 21.17; H152 -0.59 10.91 23.78; H153 -1.21 8.33 24.20; H154 -2.01 7.28 21.88; H155 -1.88 9.21 20.00; C156 3.42 10.56 22.45; N157 2.19 10.42 21.69; C158 1.89 11.66 21.02; H159 4.26 10.81 21.78; H160 3.36 11.37 23.19; H161 3.65 9.63 22.97; H162 2.78 12.04 20.48; H163 1.58 12.46 21.71; H164 1.09 11.54 20.28; C165 0.77 5.24 21.58; N166 1.40 6.54 21.29; C167 2.87 6.52 21.37; H168 0.79 4.59 20.70; H169 1.29 4.73 22.39; H170 -0.27 5.38 21.87; H171 3.18 6.42 22.41; H172 3.30 5.71 20.78; H173 3.27 7.46 20.98; C174 1.62 9.31 24.62; N175 1.58 8.26 23.61; C176 1.58 7.01 24.34; H177 2.53 9.24 25.22; H178 0.77 9.23 25.32; H179 1.59 10.30 24.17; H180 2.48 6.89 24.96; H181 0.72 6.94 25.03; H182 1.52 6.15 23.68"}, "notes_on_the_results": {"doubts": ["The products apart lie below the path's end, so the surface or the molecule has rearranged, and the desorption energy is no plain binding energy."]}, "run_times": ["search for the step's paths with the learned potential PET-MAD and D3(BJ) (182 atoms): 12,401 s on 16 vCPUs (AMD EPYC).", "first guesses at the step's saddles with the learned potential PET-MAD and D3(BJ) (182 atoms): 1,249 s on 16 vCPUs (AMD EPYC).", "searches for saddles and their ends with a learned potential, and not DFT, 3 runs (182 atoms): 53 to 642 s each on one shared H100.", "turning groups about their bonds, with no energies: 5 s on 4 vCPUs (AMD EPYC).", "relaxations with a learned potential, and not DFT, 2 runs (172 to 182 atoms): 34 to 53 s each on one shared H100.", "checks of the proposed structures with the learned potential PET-MAD and D3(BJ), 2 runs (182 atoms): 136 to 338 s each on 8 vCPUs (Intel Xeon).", "r²SCAN+rVV10 relaxation in our DFT code, with the learned potential PET-MAD choosing the steps, 10 runs (144 to 182 atoms): 46 to 298 s each on 16 vCPUs (AMD EPYC, Intel Xeon).", "r²SCAN+rVV10 single point in our DFT code, with a search for lower electronic states, 13 runs (144 to 182 atoms): 59 to 219 s each on 16 vCPUs (AMD EPYC, Intel Xeon).", "r²SCAN+rVV10 relaxation of a molecule in our DFT code, with the learned potential PET-MAD choosing the steps (38 atoms): 77 s on 16 vCPUs (AMD EPYC).", "r²SCAN+rVV10 single point of a molecule in our DFT code, with a search for lower electronic states (38 atoms): 36 s on 16 vCPUs (AMD EPYC).", "r²SCAN+rVV10 search for saddles and their ends in our DFT code, with the learned potential PET-MAD choosing the steps (182 atoms): 1,589 s on 16 vCPUs (AMD EPYC).", "search for the lowest product with the learned potential PET-MAD and D3(BJ) (182 atoms): 936 s on 16 vCPUs (AMD EPYC).", "r²SCAN+rVV10 relaxation of a molecule in our DFT code, with the learned potential PET-MAD choosing the steps, 2 runs (10 atoms): 29 to 30 s each on 8 vCPUs (AMD EPYC).", "r²SCAN+rVV10 single point of a molecule in our DFT code, with a search for lower electronic states, 2 runs (10 atoms): 28 to 29 s each on 8 vCPUs (AMD EPYC).", "rev-vdW-DF2 single point in our DFT code, with a search for lower electronic states, 2 runs (144 to 172 atoms): 34 to 76 s each on 16 vCPUs (AMD EPYC, Intel Xeon).", "RPBE single point in our DFT code, with a search for lower electronic states, 2 runs (144 to 172 atoms): 23 to 31 s each on 16 vCPUs (AMD EPYC).", "HSE06-D3(BJ) single point in our DFT code, with a search for lower electronic states (172 atoms): 138 s on 16 vCPUs (AMD EPYC).", "ωB97M-V single point in our DFT code, with a search for lower electronic states (172 atoms): 1,657 s on 16 vCPUs (Intel Xeon).", "rev-vdW-DF2 single point of a molecule in our DFT code, with a search for lower electronic states (38 atoms): 20 s on 16 vCPUs (AMD EPYC).", "RPBE single point of a molecule in our DFT code, with a search for lower electronic states (38 atoms): 19 s on 16 vCPUs (AMD EPYC).", "HSE06-D3(BJ) single point of a molecule in our DFT code, with a search for lower electronic states (38 atoms): 11 s on one H200.", "ωB97M-V single point of a molecule in our DFT code, with a search for lower electronic states (38 atoms): 24 s on one H200.", "rev-vdW-DF2 single point of a molecule in our DFT code, with a search for lower electronic states (10 atoms): 24 s on 8 vCPUs (AMD EPYC).", "RPBE single point of a molecule in our DFT code, with a search for lower electronic states (10 atoms): 13 s on 8 vCPUs (AMD EPYC).", "HSE06-D3(BJ) single point of a molecule in our DFT code, with a search for lower electronic states (10 atoms): 25 s on 8 vCPUs (AMD EPYC).", "ωB97M-V single point of a molecule in our DFT code, with a search for lower electronic states (10 atoms): 69 s on 8 vCPUs (AMD EPYC).", "HSE06-D3(BJ) single point in our DFT code, with a search for lower electronic states (144 atoms): 15 s on one H200.", "ωB97M-V single point in our DFT code, with a search for lower electronic states (144 atoms): 27 s on one H200.", "rev-vdW-DF2 single points on 4 structures in our DFT code, with a search for lower electronic states (182 atoms): 202 s on 16 vCPUs (AMD EPYC).", "RPBE single points on 4 structures in our DFT code, with a search for lower electronic states (182 atoms): 117 s on 16 vCPUs (AMD EPYC).", "HSE06-D3(BJ) single points on 4 structures in our DFT code, with a search for lower electronic states (182 atoms): 3,475 s on 16 vCPUs (Intel Xeon).", "ωB97M-V single points on 4 structures in our DFT code, with a search for lower electronic states (182 atoms): 113 s on one H100.", "r²SCAN+rVV10 force constants by finite differences in our DFT code, 6 runs (38 to 182 atoms): 135 to 3,612 s each on 16 vCPUs (AMD EPYC, Intel Xeon).", "r²SCAN+rVV10 force constants by finite differences in our DFT code (10 atoms): 213 s on 8 vCPUs (AMD EPYC)."]}